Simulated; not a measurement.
{"material": "amorphous Ge₀.₉Ti₀.₁O₂ on GaN", "family": "amorphous insulators on GaN and silicon carbide", "design": {"channel": "GaN", "host": "Ge", "guest": "Ti", "share": 0.1, "nitrogen": 0}, "what": "one periodic stack of amorphous Ge₀.₉Ti₀.₁O₂ and GaN(0001), with two interfaces", "formula": "Ga120Ti4Ge36H18N120O89", "method": "Quenched from the melt with the learned potential PET-MAD, and partly relaxed in r²SCAN with the channel's inner planes held. The barriers use this stack's line-up, HSE06 edges for the channel, and dielectric-dependent PBE0 edges for the vibrating glass. The channel is two mirrored halves, whose backs are capped with hydrogen and face each other across a gap.", "check_against_measurements": {"summary": "Barriers for holes were compared with 18 photoemission values from three groups, mostly of simple oxides on GaN. A change of insulator within one group's values was 0.63 eV off, against 1.03 eV for predicting no change, but among the metal oxides alone it was hardly better than predicting no change. Barriers for electrons failed the same check (1.6 eV off, no better than no change), and oxynitrides, the interface's own dipole and the other properties are unchecked.", "properties": {"barrier for holes": {"bar": "missed, with an error in a change of 0.63 eV, where 0.5 was allowed and predicting no change gives 1.03", "least_change_taken_as_resolved": "0.65 eV"}}, "failed": {"barrier for electrons": "an error in a change of 1.63 eV, against a bar of 0.50 and 1.60 for predicting no change"}}, "known_limit": "Against 12 measured cases on GaN and SiC, ten of this method's conduction edges were within about 0.8 eV, as often high as low. MgO's was about 3 eV too low, and that of an oxide of Al and Ti 1.5 eV too high. So a change in the barrier for electrons between insulators was no better than predicting none.", "caveats": ["By our own rule, a cell is partly crystallised if its cations' strongest Bragg peak is over half a perfect crystal's. Glassy ones have 0.15 to 0.4 of it, and some lie between.", "The hybrid's gaps of these glasses can miss those of real films by about 2 eV either way. Silica's is 9.9 eV against a measured 8.9 (Afanas'ev and Stesmans, 2000), and MgO's barriers on GaN are 2.3 eV for holes and 0.1 for electrons, against a measured 1.2 and 2.8 (Supardan and colleagues, 2019)."], "quench_ps": 13.8, "partly_crystallised": false, "strongest_bragg_peak_of_the_cations": 0.231, "barriers_ev": {"electrons": 1.374, "holes": 2.219}, "r2scan_gap_at_one_k_point_ev": 2.426, "largest_force_left_ev_angstrom": 0.135, "structure_from_learned_potential": {"lattice_angstrom": [[9.567, 5.524, 0.0], [-9.567, 5.524, 0.0], [0.0, 0.0, 49.418]], "sites_fractional": [["Ga", 0.0029, 0.5011, 0.566], ["Ga", 0.1755, 0.8283, 0.5685], ["Ga", 0.006, 0.0043, 0.5705], ["Ga", 0.1745, 0.3319, 0.5685], ["Ga", 0.3345, 0.6644, 0.567], ["Ga", 0.3372, 0.1594, 0.5671], ["Ga", 0.5054, 0.4994, 0.5664], ["Ga", 0.6744, 0.8339, 0.5677], ["Ga", 0.5006, 0.9965, 0.5686], ["Ga", 0.672, 0.3316, 0.5647], ["Ga", 0.8345, 0.6642, 0.5661], ["Ga", 0.834, 0.1674, 0.5705], ["N", 0.1696, 0.6616, 0.5531], ["N", 0.3366, 0.9945, 0.5536], ["N", 0.172, 0.1657, 0.555], ["N", 0.3378, 0.4978, 0.5547], ["N", 0.5039, 0.8299, 0.5557], ["N", 0.5027, 0.3316, 0.5551], ["N", 0.6693, 0.665, 0.5536], ["N", 0.84, 0.0044, 0.5559], ["N", 0.6686, 0.163, 0.5541], ["N", 0.8363, 0.5001, 0.5528], ["N", 0.0056, 0.8341, 0.5575], ["N", 0.0052, 0.3321, 0.5566], ["Ga", 0.1671, 0.6664, 0.5146], ["Ga", 0.3341, 0.999, 0.515], ["Ga", 0.167, 0.1663, 0.5156], ["Ga", 0.3333, 0.4996, 0.5152], ["Ga", 0.5006, 0.8333, 0.5158], ["Ga", 0.4998, 0.3328, 0.5151], ["Ga", 0.6668, 0.6667, 0.5147], ["Ga", 0.8349, 0.0015, 0.5162], ["Ga", 0.667, 0.1651, 0.5152], ["Ga", 0.8339, 0.5002, 0.5142], ["Ga", 0.0018, 0.8346, 0.5163], ["Ga", 0.0004, 0.3324, 0.5161], ["N", 0.0, 0.5, 0.5023], ["N", 0.1667, 0.8333, 0.5023], ["N", 0.0, 0.0, 0.5023], ["N", 0.1667, 0.3333, 0.5023], ["N", 0.3333, 0.6667, 0.5023], ["N", 0.3333, 0.1667, 0.5023], ["N", 0.5, 0.5, 0.5023], ["N", 0.6667, 0.8333, 0.5023], ["N", 0.5, 0.0, 0.5023], ["N", 0.6667, 0.3333, 0.5023], ["N", 0.8333, 0.6667, 0.5023], ["N", 0.8333, 0.1667, 0.5023], ["Ga", 0.0, 0.5, 0.4626], ["Ga", 0.1667, 0.8333, 0.4626], ["Ga", 0.0, 0.0, 0.4626], ["Ga", 0.1667, 0.3333, 0.4626], ["Ga", 0.3333, 0.6667, 0.4626], ["Ga", 0.3333, 0.1667, 0.4626], ["Ga", 0.5, 0.5, 0.4626], ["Ga", 0.6667, 0.8333, 0.4626], ["Ga", 0.5, 0.0, 0.4626], ["Ga", 0.6667, 0.3333, 0.4626], ["Ga", 0.8333, 0.6667, 0.4626], ["Ga", 0.8333, 0.1667, 0.4626], ["N", 0.1667, 0.6667, 0.4497], ["N", 0.3333, 1.0, 0.4497], ["N", 0.1667, 0.1667, 0.4497], ["N", 0.3333, 0.5, 0.4497], ["N", 0.5, 0.8333, 0.4497], ["N", 0.5, 0.3333, 0.4497], ["N", 0.6667, 0.6667, 0.4497], ["N", 0.8333, 1.0, 0.4497], ["N", 0.6667, 0.1667, 0.4497], ["N", 0.8333, 0.5, 0.4497], ["N", 0.0, 0.8333, 0.4497], ["N", 1.0, 0.3333, 0.4497], ["Ga", 0.1667, 0.6667, 0.4101], ["Ga", 0.3333, 1.0, 0.4101], ["Ga", 0.1667, 0.1667, 0.4101], ["Ga", 0.3333, 0.5, 0.4101], ["Ga", 0.5, 0.8333, 0.4101], ["Ga", 0.5, 0.3333, 0.4101], ["Ga", 0.6667, 0.6667, 0.4101], ["Ga", 0.8333, 1.0, 0.4101], ["Ga", 0.6667, 0.1667, 0.4101], ["Ga", 0.8333, 0.5, 0.4101], ["Ga", 0.0, 0.8333, 0.4101], ["Ga", 1.0, 0.3333, 0.4101], ["N", 0.0, 0.5, 0.3971], ["N", 0.1667, 0.8333, 0.3971], ["N", 0.0, 0.0, 0.3971], ["N", 0.1667, 0.3333, 0.3971], ["N", 0.3333, 0.6667, 0.3971], ["N", 0.3333, 0.1667, 0.3971], ["N", 0.5, 0.5, 0.3971], ["N", 0.6667, 0.8333, 0.3971], ["N", 0.5, 0.0, 0.3971], ["N", 0.6667, 0.3333, 0.3971], ["N", 0.8333, 0.6667, 0.3971], ["N", 0.8333, 0.1667, 0.3971], ["Ga", 0.0, 0.5, 0.3575], ["Ga", 0.1667, 0.8333, 0.3575], ["Ga", 0.0, 0.0, 0.3575], ["Ga", 0.1667, 0.3333, 0.3575], ["Ga", 0.3333, 0.6667, 0.3575], ["Ga", 0.3333, 0.1667, 0.3575], ["Ga", 0.5, 0.5, 0.3575], ["Ga", 0.6667, 0.8333, 0.3575], ["Ga", 0.5, 0.0, 0.3575], ["Ga", 0.6667, 0.3333, 0.3575], ["Ga", 0.8333, 0.6667, 0.3575], ["Ga", 0.8333, 0.1667, 0.3575], ["N", 0.1667, 0.6667, 0.3446], ["N", 0.3333, 1.0, 0.3446], ["N", 0.1667, 0.1667, 0.3446], ["N", 0.3333, 0.5, 0.3446], ["N", 0.5, 0.8333, 0.3446], ["N", 0.5, 0.3333, 0.3446], ["N", 0.6667, 0.6667, 0.3446], ["N", 0.8333, 1.0, 0.3446], ["N", 0.6667, 0.1667, 0.3446], ["N", 0.8333, 0.5, 0.3446], ["N", 0.0, 0.8333, 0.3446], ["N", 1.0, 0.3333, 0.3446], ["H", 0.3333, 1.0, 0.3239], ["H", 0.1667, 0.1667, 0.3239], ["H", 0.3333, 0.5, 0.3239], ["H", 0.5, 0.8333, 0.3239], ["H", 0.6667, 0.6667, 0.3239], ["H", 0.6667, 0.1667, 0.3239], ["H", 0.8333, 0.5, 0.3239], ["H", 0.0, 0.8333, 0.3239], ["H", 1.0, 0.3333, 0.3239], ["Ga", 0.9994, 0.5056, 0.9991], ["Ga", 0.1699, 0.8375, 0.9996], ["Ga", 0.0054, 0.0044, 0.001], ["Ga", 0.168, 0.3373, 0.0037], ["Ga", 0.3339, 0.669, 0.0014], ["Ga", 0.3366, 0.1697, 0.0017], ["Ga", 0.4936, 0.5001, 0.9982], ["Ga", 0.6756, 0.8458, 0.9987], ["Ga", 0.5017, 0.9989, 0.0007], ["Ga", 0.6649, 0.3316, 0.9978], ["Ga", 0.8324, 0.6682, 0.0005], ["Ga", 0.8388, 0.1758, 0.9995], ["N", 0.1666, 0.6715, 0.0131], ["N", 0.335, 0.0015, 0.0132], ["N", 0.1692, 0.1695, 0.0142], ["N", 0.3332, 0.5028, 0.0147], ["N", 0.505, 0.8343, 0.0131], ["N", 0.5023, 0.338, 0.0125], ["N", 0.6646, 0.6707, 0.011], ["N", 0.8424, 0.0102, 0.0133], ["N", 0.6675, 0.167, 0.0122], ["N", 0.8293, 0.4986, 0.0125], ["N", 0.0034, 0.8375, 0.013], ["N", 0.0032, 0.3425, 0.0138], ["Ga", 0.1662, 0.6669, 0.0524], ["Ga", 0.3332, 0.9996, 0.0526], ["Ga", 0.1668, 0.1665, 0.0533], ["Ga", 0.3342, 0.5007, 0.0533], ["Ga", 0.5011, 0.8334, 0.0524], ["Ga", 0.5013, 0.3349, 0.052], ["Ga", 0.6658, 0.6672, 0.0515], ["Ga", 0.8345, 0.0016, 0.0525], ["Ga", 0.6669, 0.1672, 0.052], ["Ga", 0.8325, 0.4991, 0.0519], ["Ga", 0.001, 0.8339, 0.0525], ["Ga", 0.9999, 0.3348, 0.0528], ["N", 0.0, 0.5, 0.0655], ["N", 0.1667, 0.8333, 0.0655], ["N", 0.0, 0.0, 0.0655], ["N", 0.1667, 0.3333, 0.0655], ["N", 0.3333, 0.6667, 0.0655], ["N", 0.3333, 0.1667, 0.0655], ["N", 0.5, 0.5, 0.0655], ["N", 0.6667, 0.8333, 0.0655], ["N", 0.5, 0.0, 0.0655], ["N", 0.6667, 0.3333, 0.0655], ["N", 0.8333, 0.6667, 0.0655], ["N", 0.8333, 0.1667, 0.0655], ["Ga", 0.0, 0.5, 0.1051], ["Ga", 0.1667, 0.8333, 0.1051], ["Ga", 0.0, 0.0, 0.1051], ["Ga", 0.1667, 0.3333, 0.1051], ["Ga", 0.3333, 0.6667, 0.1051], ["Ga", 0.3333, 0.1667, 0.1051], ["Ga", 0.5, 0.5, 0.1051], ["Ga", 0.6667, 0.8333, 0.1051], ["Ga", 0.5, 0.0, 0.1051], ["Ga", 0.6667, 0.3333, 0.1051], ["Ga", 0.8333, 0.6667, 0.1051], ["Ga", 0.8333, 0.1667, 0.1051], ["N", 0.1667, 0.6667, 0.1181], ["N", 0.3333, 1.0, 0.1181], ["N", 0.1667, 0.1667, 0.1181], ["N", 0.3333, 0.5, 0.1181], ["N", 0.5, 0.8333, 0.1181], ["N", 0.5, 0.3333, 0.1181], ["N", 0.6667, 0.6667, 0.1181], ["N", 0.8333, 1.0, 0.1181], ["N", 0.6667, 0.1667, 0.1181], ["N", 0.8333, 0.5, 0.1181], ["N", 0.0, 0.8333, 0.1181], ["N", 1.0, 0.3333, 0.1181], ["Ga", 0.1667, 0.6667, 0.1577], ["Ga", 0.3333, 1.0, 0.1577], ["Ga", 0.1667, 0.1667, 0.1577], ["Ga", 0.3333, 0.5, 0.1577], ["Ga", 0.5, 0.8333, 0.1577], ["Ga", 0.5, 0.3333, 0.1577], ["Ga", 0.6667, 0.6667, 0.1577], ["Ga", 0.8333, 1.0, 0.1577], ["Ga", 0.6667, 0.1667, 0.1577], ["Ga", 0.8333, 0.5, 0.1577], ["Ga", 0.0, 0.8333, 0.1577], ["Ga", 1.0, 0.3333, 0.1577], ["N", 0.0, 0.5, 0.1706], ["N", 0.1667, 0.8333, 0.1706], ["N", 0.0, 0.0, 0.1706], ["N", 0.1667, 0.3333, 0.1706], ["N", 0.3333, 0.6667, 0.1706], ["N", 0.3333, 0.1667, 0.1706], ["N", 0.5, 0.5, 0.1706], ["N", 0.6667, 0.8333, 0.1706], ["N", 0.5, 0.0, 0.1706], ["N", 0.6667, 0.3333, 0.1706], ["N", 0.8333, 0.6667, 0.1706], ["N", 0.8333, 0.1667, 0.1706], ["Ga", 0.0, 0.5, 0.2102], ["Ga", 0.1667, 0.8333, 0.2102], ["Ga", 0.0, 0.0, 0.2102], ["Ga", 0.1667, 0.3333, 0.2102], ["Ga", 0.3333, 0.6667, 0.2102], ["Ga", 0.3333, 0.1667, 0.2102], ["Ga", 0.5, 0.5, 0.2102], ["Ga", 0.6667, 0.8333, 0.2102], ["Ga", 0.5, 0.0, 0.2102], ["Ga", 0.6667, 0.3333, 0.2102], ["Ga", 0.8333, 0.6667, 0.2102], ["Ga", 0.8333, 0.1667, 0.2102], ["N", 0.1667, 0.6667, 0.2232], ["N", 0.3333, 1.0, 0.2232], ["N", 0.1667, 0.1667, 0.2232], ["N", 0.3333, 0.5, 0.2232], ["N", 0.5, 0.8333, 0.2232], ["N", 0.5, 0.3333, 0.2232], ["N", 0.6667, 0.6667, 0.2232], ["N", 0.8333, 1.0, 0.2232], ["N", 0.6667, 0.1667, 0.2232], ["N", 0.8333, 0.5, 0.2232], ["N", 0.0, 0.8333, 0.2232], ["N", 1.0, 0.3333, 0.2232], ["H", 0.3333, 1.0, 0.2438], ["H", 0.1667, 0.1667, 0.2438], ["H", 0.3333, 0.5, 0.2438], ["H", 0.5, 0.8333, 0.2438], ["H", 0.6667, 0.6667, 0.2438], ["H", 0.6667, 0.1667, 0.2438], ["H", 0.8333, 0.5, 0.2438], ["H", 0.0, 0.8333, 0.2438], ["H", 1.0, 0.3333, 0.2438], ["O", 0.7933, 0.9533, 0.8455], ["O", 0.575, 0.0892, 0.8591], ["O", 0.3235, 0.1629, 0.8757], ["Ge", 0.6956, 0.1201, 0.8853], ["Ti", 0.3271, 0.5293, 0.9429], ["Ge", 0.4985, 0.7994, 0.9026], ["Ge", 0.0162, 0.2248, 0.7851], ["O", 0.4643, 0.9563, 0.9647], ["O", 0.899, 0.8333, 0.8104], ["O", 0.8012, 0.4482, 0.6509], ["Ti", 0.1331, 0.4102, 0.6647], ["Ge", 0.5864, 0.628, 0.8676], ["O", 0.3333, 0.9889, 0.6587], ["Ge", 0.2632, 0.9658, 0.814], ["O", 0.3381, 0.1185, 0.6023], ["O", 0.3637, 0.7745, 0.6477], ["O", 0.8148, 0.5637, 0.7436], ["Ge", 0.666, 0.1576, 0.6212], ["Ge", 0.0022, 0.9185, 0.7823], ["O", 0.8965, 0.841, 0.7544], ["O", 0.684, 0.0632, 0.6517], ["O", 0.524, 0.7464, 0.8707], ["O", 0.3814, 0.6871, 0.7718], ["O", 0.8643, 0.2475, 0.9647], ["O", 0.718, 0.2454, 0.9097], ["Ge", 0.8019, 0.7055, 0.7311], ["O", 0.2605, 0.2805, 0.9193], ["O", 0.6612, 0.1065, 0.8033], ["O", 0.1349, 0.4473, 0.9257], ["O", 0.7762, 0.6827, 0.6508], ["O", 0.5624, 0.2093, 0.6413], ["O", 0.4699, 0.6526, 0.921], ["Ge", 0.1689, 0.8603, 0.6688], ["O", 0.5404, 0.0066, 0.6047], ["Ge", 0.7095, 0.1524, 0.7695], ["Ge", 0.8373, 0.495, 0.6176], ["O", 0.0224, 0.027, 0.9608], ["O", 0.7557, 0.6717, 0.8795], ["O", 0.0707, 0.1012, 0.7826], ["O", 0.7211, 0.3131, 0.7651], ["O", 0.1991, 0.806, 0.7008], ["O", 0.1877, 0.528, 0.693], ["Ge", 0.5215, 0.0619, 0.8252], ["Ge", 0.9907, 0.6761, 0.9494], ["O", 0.0589, 0.9321, 0.6634], ["Ge", 0.8487, 0.1098, 0.6689], ["O", 0.9673, 0.6876, 0.9147], ["O", 0.9178, 0.3034, 0.6747], ["O", 0.4436, 0.4605, 0.8737], ["Ge", 0.3969, 0.3159, 0.8949], ["Ti", 0.345, 0.9236, 0.9392], ["Ge", 0.8569, 0.9857, 0.9422], ["O", 0.1512, 0.9373, 0.8412], ["O", 0.313, 0.6174, 0.6044], ["O", 0.728, 0.8267, 0.6024], ["O", 0.709, 0.3378, 0.6016], ["O", 0.4302, 0.0933, 0.9232], ["O", 0.3349, 0.4724, 0.7339], ["O", 0.2795, 0.1973, 0.6478], ["O", 0.247, 0.8133, 0.6007], ["Ge", 0.6788, 0.6812, 0.6223], ["Ti", 0.5398, 0.8511, 0.6562], ["O", 0.4274, 0.4729, 0.9635], ["O", 0.8595, 0.6957, 0.9643], ["Ge", 0.6528, 0.9605, 0.7194], ["O", 0.0909, 0.7172, 0.6471], ["O", 0.8999, 0.7944, 0.7031], ["O", 0.807, 0.8415, 0.922], ["Ge", 0.1918, 0.1855, 0.9496], ["O", 0.8736, 0.1704, 0.7632], ["Ge", 0.7432, 0.8197, 0.8215], ["Ge", 0.8797, 0.8317, 0.6701], ["Ge", 0.1402, 0.1767, 0.6279], ["Ge", 0.1288, 0.6293, 0.709], ["O", 0.7859, 0.6129, 0.6033], ["O", 0.4161, 0.1366, 0.8154], ["O", 0.3091, 0.6433, 0.9651], ["O", 0.9464, 0.146, 0.9244], ["O", 0.5161, 0.5215, 0.6058], ["O", 0.5536, 0.3689, 0.9113], ["Ge", 0.8407, 0.4062, 0.6824], ["Ge", 0.0019, 0.3083, 0.9421], ["O", 0.3723, 0.8916, 0.8198], ["O", 0.8628, 0.1979, 0.8712], ["O", 0.1556, 0.9077, 0.7852], ["O", 0.8132, 0.0785, 0.7045], ["O", 0.6275, 0.6515, 0.8329], ["O", 0.7974, 0.9275, 0.6619], ["Ge", 0.5028, 0.4992, 0.7387], ["O", 0.9986, 0.5558, 0.6016], ["O", 0.6003, 0.0454, 0.743], ["O", 0.1433, 0.5918, 0.7428], ["O", 0.5154, 0.3485, 0.739], ["O", 0.6357, 0.3124, 0.9615], ["O", 0.538, 0.8653, 0.6925], ["O", 0.0889, 0.1568, 0.8545], ["O", 0.6492, 0.8305, 0.7402], ["Ge", 0.3717, 0.5196, 0.6237], ["O", 0.9555, 0.5596, 0.6986], ["O", 0.9552, 0.231, 0.8174], ["O", 0.6461, 0.9694, 0.9052], ["O", 0.7023, 0.3219, 0.705], ["O", 0.1528, 0.3943, 0.7786], ["O", 0.8296, 0.1905, 0.6075], ["O", 0.0429, 0.9394, 0.8915], ["Ge", 0.5601, 0.7452, 0.7702], ["O", 0.0336, 0.1965, 0.6542], ["Ge", 0.5877, 0.2518, 0.9293], ["Ge", 0.2506, 0.5323, 0.7564], ["Ge", 0.1509, 0.0488, 0.8659], ["O", 0.1463, 0.3053, 0.9652], ["O", 0.6324, 0.612, 0.7156], ["Ge", 0.9242, 0.1308, 0.8465], ["O", 0.22, 0.3362, 0.6064], ["O", 0.309, 0.4433, 0.6549], ["O", 0.3039, 0.1425, 0.9649], ["O", 0.7197, 0.9304, 0.9646], ["O", 0.5347, 0.6857, 0.641], ["O", 0.0325, 0.0396, 0.6072], ["O", 0.1606, 0.8267, 0.9598], ["O", 0.1195, 0.5066, 0.6387], ["Ge", 0.6912, 0.3878, 0.7371], ["Ge", 0.2045, 0.6866, 0.6259], ["O", 0.5723, 0.5924, 0.7694], ["Ge", 0.8923, 0.7822, 0.9009], ["Ge", 0.3831, 0.1273, 0.636], ["O", 0.6572, 0.8575, 0.7959], ["O", 0.3557, 0.8192, 0.9118], ["O", 0.9941, 0.5313, 0.962]]}, "structure_after_r2scan": {"lattice_angstrom": [[9.567, 5.524, 0.0], [-9.567, 5.524, 0.0], [0.0, 0.0, 49.418]], "sites_fractional": [["Ga", 0.9997, 0.5022, 0.5664], ["Ga", 0.172, 0.8302, 0.5687], ["Ga", 0.0031, 0.0061, 0.5704], ["Ga", 0.1704, 0.3314, 0.5687], ["Ga", 0.3313, 0.6632, 0.5668], ["Ga", 0.3335, 0.1593, 0.5674], ["Ga", 0.5017, 0.4992, 0.5666], ["Ga", 0.6716, 0.8342, 0.5673], ["Ga", 0.4993, 0.9972, 0.5678], ["Ga", 0.6692, 0.3318, 0.5645], ["Ga", 0.8316, 0.6648, 0.5663], ["Ga", 0.83, 0.167, 0.5709], ["N", 0.1672, 0.6633, 0.5535], ["N", 0.3344, 0.9958, 0.5539], ["N", 0.1693, 0.1665, 0.5549], ["N", 0.3346, 0.4973, 0.5547], ["N", 0.5007, 0.8298, 0.5556], ["N", 0.4994, 0.3313, 0.5553], ["N", 0.6661, 0.6647, 0.5537], ["N", 0.8366, 0.0045, 0.5557], ["N", 0.6667, 0.1639, 0.5539], ["N", 0.8339, 0.5009, 0.5529], ["N", 0.0023, 0.8352, 0.5574], ["N", 0.0017, 0.3328, 0.557], ["Ga", 0.1668, 0.6667, 0.5148], ["Ga", 0.3337, 0.9993, 0.5151], ["Ga", 0.1666, 0.1665, 0.5157], ["Ga", 0.3329, 0.4993, 0.5152], ["Ga", 0.5001, 0.8332, 0.5156], ["Ga", 0.4991, 0.3327, 0.5152], ["Ga", 0.6665, 0.6666, 0.5147], ["Ga", 0.8345, 0.0017, 0.5161], ["Ga", 0.667, 0.1654, 0.515], ["Ga", 0.8338, 0.5006, 0.5142], ["Ga", 0.0012, 0.8348, 0.5164], ["Ga", 0.9998, 0.3325, 0.5163], ["N", 0.0, 0.5, 0.5023], ["N", 0.1667, 0.8333, 0.5023], ["N", 0.0, 0.0, 0.5023], ["N", 0.1667, 0.3333, 0.5023], ["N", 0.3333, 0.6667, 0.5023], ["N", 0.3333, 0.1667, 0.5023], ["N", 0.5, 0.5, 0.5023], ["N", 0.6667, 0.8333, 0.5023], ["N", 0.5, 0.0, 0.5023], ["N", 0.6667, 0.3333, 0.5023], ["N", 0.8333, 0.6667, 0.5023], ["N", 0.8333, 0.1667, 0.5023], ["Ga", 0.0, 0.5, 0.4626], ["Ga", 0.1667, 0.8333, 0.4626], ["Ga", 0.0, 0.0, 0.4626], ["Ga", 0.1667, 0.3333, 0.4626], ["Ga", 0.3333, 0.6667, 0.4626], ["Ga", 0.3333, 0.1667, 0.4626], ["Ga", 0.5, 0.5, 0.4626], ["Ga", 0.6667, 0.8333, 0.4626], ["Ga", 0.5, 0.0, 0.4626], ["Ga", 0.6667, 0.3333, 0.4626], ["Ga", 0.8333, 0.6667, 0.4626], ["Ga", 0.8333, 0.1667, 0.4626], ["N", 0.1667, 0.6667, 0.4497], ["N", 0.3333, 1.0, 0.4497], ["N", 0.1667, 0.1667, 0.4497], ["N", 0.3333, 0.5, 0.4497], ["N", 0.5, 0.8333, 0.4497], ["N", 0.5, 0.3333, 0.4497], ["N", 0.6667, 0.6667, 0.4497], ["N", 0.8333, 1.0, 0.4497], ["N", 0.6667, 0.1667, 0.4497], ["N", 0.8333, 0.5, 0.4497], ["N", 0.0, 0.8333, 0.4497], ["N", 1.0, 0.3333, 0.4497], ["Ga", 0.1667, 0.6667, 0.4101], ["Ga", 0.3333, 1.0, 0.4101], ["Ga", 0.1667, 0.1667, 0.4101], ["Ga", 0.3333, 0.5, 0.4101], ["Ga", 0.5, 0.8333, 0.4101], ["Ga", 0.5, 0.3333, 0.4101], ["Ga", 0.6667, 0.6667, 0.4101], ["Ga", 0.8333, 1.0, 0.4101], ["Ga", 0.6667, 0.1667, 0.4101], ["Ga", 0.8333, 0.5, 0.4101], ["Ga", 0.0, 0.8333, 0.4101], ["Ga", 1.0, 0.3333, 0.4101], ["N", 0.0, 0.5, 0.3971], ["N", 0.1667, 0.8333, 0.3971], ["N", 0.0, 0.0, 0.3971], ["N", 0.1667, 0.3333, 0.3971], ["N", 0.3333, 0.6667, 0.3971], ["N", 0.3333, 0.1667, 0.3971], ["N", 0.5, 0.5, 0.3971], ["N", 0.6667, 0.8333, 0.3971], ["N", 0.5, 0.0, 0.3971], ["N", 0.6667, 0.3333, 0.3971], ["N", 0.8333, 0.6667, 0.3971], ["N", 0.8333, 0.1667, 0.3971], ["Ga", 0.0, 0.5, 0.3575], ["Ga", 0.1667, 0.8333, 0.3575], ["Ga", 0.0, 0.0, 0.3575], ["Ga", 0.1667, 0.3333, 0.3575], ["Ga", 0.3333, 0.6667, 0.3575], ["Ga", 0.3333, 0.1667, 0.3575], ["Ga", 0.5, 0.5, 0.3575], ["Ga", 0.6667, 0.8333, 0.3575], ["Ga", 0.5, 0.0, 0.3575], ["Ga", 0.6667, 0.3333, 0.3575], ["Ga", 0.8333, 0.6667, 0.3575], ["Ga", 0.8333, 0.1667, 0.3575], ["N", 0.1667, 0.6667, 0.3446], ["N", 0.3333, 1.0, 0.3446], ["N", 0.1667, 0.1667, 0.3446], ["N", 0.3333, 0.5, 0.3446], ["N", 0.5, 0.8333, 0.3446], ["N", 0.5, 0.3333, 0.3446], ["N", 0.6667, 0.6667, 0.3446], ["N", 0.8333, 1.0, 0.3446], ["N", 0.6667, 0.1667, 0.3446], ["N", 0.8333, 0.5, 0.3446], ["N", 0.0, 0.8333, 0.3446], ["N", 1.0, 0.3333, 0.3446], ["H", 0.3333, 1.0, 0.3239], ["H", 0.1667, 0.1667, 0.3239], ["H", 0.3333, 0.5, 0.3239], ["H", 0.5, 0.8333, 0.3239], ["H", 0.6667, 0.6667, 0.3239], ["H", 0.6667, 0.1667, 0.3239], ["H", 0.8333, 0.5, 0.3239], ["H", 0.0, 0.8333, 0.3239], ["H", 1.0, 0.3333, 0.3239], ["Ga", 0.997, 0.5033, 0.9993], ["Ga", 0.1664, 0.8347, 0.9996], ["Ga", 0.0017, 0.0009, 0.0012], ["Ga", 0.1652, 0.3337, 0.0034], ["Ga", 0.3312, 0.6669, 0.0012], ["Ga", 0.3343, 0.1676, 0.0016], ["Ga", 0.4901, 0.4974, 0.9982], ["Ga", 0.6723, 0.8429, 0.9989], ["Ga", 0.4989, 0.9965, 0.0002], ["Ga", 0.6608, 0.3277, 0.9974], ["Ga", 0.8287, 0.6651, 0.0007], ["Ga", 0.8361, 0.1742, 0.9995], ["N", 0.1645, 0.6696, 0.0131], ["N", 0.3327, 0.999, 0.013], ["N", 0.1663, 0.1664, 0.0141], ["N", 0.33, 0.5004, 0.0144], ["N", 0.5021, 0.832, 0.013], ["N", 0.5001, 0.3362, 0.0123], ["N", 0.6613, 0.668, 0.0111], ["N", 0.8397, 0.0082, 0.0132], ["N", 0.6648, 0.1645, 0.0122], ["N", 0.8258, 0.4951, 0.0124], ["N", 0.0003, 0.8345, 0.013], ["N", 0.0013, 0.3403, 0.0136], ["Ga", 0.166, 0.6669, 0.0524], ["Ga", 0.333, 0.9992, 0.0525], ["Ga", 0.1665, 0.1663, 0.0533], ["Ga", 0.3337, 0.5005, 0.0531], ["Ga", 0.5006, 0.8331, 0.0524], ["Ga", 0.501, 0.3346, 0.0519], ["Ga", 0.6651, 0.6667, 0.0515], ["Ga", 0.8342, 0.0015, 0.0525], ["Ga", 0.6664, 0.1667, 0.0519], ["Ga", 0.8318, 0.4984, 0.0519], ["Ga", 0.0006, 0.8335, 0.0526], ["Ga", 0.9999, 0.3347, 0.0528], ["N", 0.0, 0.5, 0.0655], ["N", 0.1667, 0.8333, 0.0655], ["N", 0.0, 0.0, 0.0655], ["N", 0.1667, 0.3333, 0.0655], ["N", 0.3333, 0.6667, 0.0655], ["N", 0.3333, 0.1667, 0.0655], ["N", 0.5, 0.5, 0.0655], ["N", 0.6667, 0.8333, 0.0655], ["N", 0.5, 0.0, 0.0655], ["N", 0.6667, 0.3333, 0.0655], ["N", 0.8333, 0.6667, 0.0655], ["N", 0.8333, 0.1667, 0.0655], ["Ga", 0.0, 0.5, 0.1051], ["Ga", 0.1667, 0.8333, 0.1051], ["Ga", 0.0, 0.0, 0.1051], ["Ga", 0.1667, 0.3333, 0.1051], ["Ga", 0.3333, 0.6667, 0.1051], ["Ga", 0.3333, 0.1667, 0.1051], ["Ga", 0.5, 0.5, 0.1051], ["Ga", 0.6667, 0.8333, 0.1051], ["Ga", 0.5, 0.0, 0.1051], ["Ga", 0.6667, 0.3333, 0.1051], ["Ga", 0.8333, 0.6667, 0.1051], ["Ga", 0.8333, 0.1667, 0.1051], ["N", 0.1667, 0.6667, 0.1181], ["N", 0.3333, 1.0, 0.1181], ["N", 0.1667, 0.1667, 0.1181], ["N", 0.3333, 0.5, 0.1181], ["N", 0.5, 0.8333, 0.1181], ["N", 0.5, 0.3333, 0.1181], ["N", 0.6667, 0.6667, 0.1181], ["N", 0.8333, 1.0, 0.1181], ["N", 0.6667, 0.1667, 0.1181], ["N", 0.8333, 0.5, 0.1181], ["N", 0.0, 0.8333, 0.1181], ["N", 1.0, 0.3333, 0.1181], ["Ga", 0.1667, 0.6667, 0.1577], ["Ga", 0.3333, 1.0, 0.1577], ["Ga", 0.1667, 0.1667, 0.1577], ["Ga", 0.3333, 0.5, 0.1577], ["Ga", 0.5, 0.8333, 0.1577], ["Ga", 0.5, 0.3333, 0.1577], ["Ga", 0.6667, 0.6667, 0.1577], ["Ga", 0.8333, 1.0, 0.1577], ["Ga", 0.6667, 0.1667, 0.1577], ["Ga", 0.8333, 0.5, 0.1577], ["Ga", 0.0, 0.8333, 0.1577], ["Ga", 1.0, 0.3333, 0.1577], ["N", 0.0, 0.5, 0.1706], ["N", 0.1667, 0.8333, 0.1706], ["N", 0.0, 0.0, 0.1706], ["N", 0.1667, 0.3333, 0.1706], ["N", 0.3333, 0.6667, 0.1706], ["N", 0.3333, 0.1667, 0.1706], ["N", 0.5, 0.5, 0.1706], ["N", 0.6667, 0.8333, 0.1706], ["N", 0.5, 0.0, 0.1706], ["N", 0.6667, 0.3333, 0.1706], ["N", 0.8333, 0.6667, 0.1706], ["N", 0.8333, 0.1667, 0.1706], ["Ga", 0.0, 0.5, 0.2102], ["Ga", 0.1667, 0.8333, 0.2102], ["Ga", 0.0, 0.0, 0.2102], ["Ga", 0.1667, 0.3333, 0.2102], ["Ga", 0.3333, 0.6667, 0.2102], ["Ga", 0.3333, 0.1667, 0.2102], ["Ga", 0.5, 0.5, 0.2102], ["Ga", 0.6667, 0.8333, 0.2102], ["Ga", 0.5, 0.0, 0.2102], ["Ga", 0.6667, 0.3333, 0.2102], ["Ga", 0.8333, 0.6667, 0.2102], ["Ga", 0.8333, 0.1667, 0.2102], ["N", 0.1667, 0.6667, 0.2232], ["N", 0.3333, 1.0, 0.2232], ["N", 0.1667, 0.1667, 0.2232], ["N", 0.3333, 0.5, 0.2232], ["N", 0.5, 0.8333, 0.2232], ["N", 0.5, 0.3333, 0.2232], ["N", 0.6667, 0.6667, 0.2232], ["N", 0.8333, 1.0, 0.2232], ["N", 0.6667, 0.1667, 0.2232], ["N", 0.8333, 0.5, 0.2232], ["N", 0.0, 0.8333, 0.2232], ["N", 1.0, 0.3333, 0.2232], ["H", 0.3333, 1.0, 0.2438], ["H", 0.1667, 0.1667, 0.2438], ["H", 0.3333, 0.5, 0.2438], ["H", 0.5, 0.8333, 0.2438], ["H", 0.6667, 0.6667, 0.2438], ["H", 0.6667, 0.1667, 0.2438], ["H", 0.8333, 0.5, 0.2438], ["H", 0.0, 0.8333, 0.2438], ["H", 1.0, 0.3333, 0.2438], ["O", 0.7771, 0.931, 0.846], ["O", 0.547, 0.0662, 0.8573], ["O", 0.2993, 0.1372, 0.8744], ["Ge", 0.6671, 0.0994, 0.8839], ["Ti", 0.3182, 0.5214, 0.9431], ["Ge", 0.4797, 0.7775, 0.901], ["Ge", 0.986, 0.2144, 0.7846], ["O", 0.4559, 0.9443, 0.9646], ["O", 0.8677, 0.8135, 0.807], ["O", 0.786, 0.4463, 0.6507], ["Ti", 0.1168, 0.4094, 0.6649], ["Ge", 0.5653, 0.6017, 0.8674], ["O", 0.3142, 0.9856, 0.6586], ["Ge", 0.2356, 0.9546, 0.811], ["O", 0.3029, 0.1189, 0.6031], ["O", 0.3452, 0.7728, 0.6473], ["O", 0.7837, 0.5626, 0.7429], ["Ge", 0.6494, 0.1574, 0.6212], ["Ge", 0.9744, 0.9104, 0.7802], ["O", 0.8685, 0.8443, 0.752], ["O", 0.6658, 0.0638, 0.6516], ["O", 0.5013, 0.7195, 0.8694], ["O", 0.3474, 0.6784, 0.7727], ["O", 0.8592, 0.2401, 0.9645], ["O", 0.6883, 0.2222, 0.9085], ["Ge", 0.7753, 0.7047, 0.7295], ["O", 0.2344, 0.2505, 0.9178], ["O", 0.631, 0.0973, 0.8011], ["O", 0.128, 0.4369, 0.9261], ["O", 0.7533, 0.6773, 0.6508], ["O", 0.543, 0.2099, 0.6405], ["O", 0.462, 0.6381, 0.9206], ["Ge", 0.1493, 0.8588, 0.6689], ["O", 0.5193, 0.0104, 0.6044], ["Ge", 0.6816, 0.1516, 0.7678], ["Ge", 0.8255, 0.4965, 0.6176], ["O", 0.014, 0.0139, 0.9606], ["O", 0.7282, 0.6389, 0.8815], ["O", 0.042, 0.0922, 0.7819], ["O", 0.6948, 0.3134, 0.7642], ["O", 0.1735, 0.8064, 0.7016], ["O", 0.168, 0.5341, 0.692], ["Ge", 0.4924, 0.048, 0.8236], ["Ge", 0.9811, 0.6672, 0.9495], ["O", 0.0388, 0.9285, 0.662], ["Ge", 0.831, 0.1085, 0.6687], ["O", 0.9522, 0.6709, 0.9149], ["O", 0.8993, 0.3011, 0.6753], ["O", 0.4216, 0.4339, 0.8727], ["Ge", 0.3725, 0.2893, 0.8939], ["Ti", 0.3322, 0.8995, 0.9393], ["Ge", 0.8479, 0.9712, 0.9418], ["O", 0.1199, 0.9249, 0.8376], ["O", 0.2984, 0.618, 0.604], ["O", 0.7094, 0.8262, 0.6029], ["O", 0.6989, 0.3393, 0.6016], ["O", 0.4056, 0.0679, 0.9233], ["O", 0.3053, 0.4686, 0.7337], ["O", 0.2617, 0.195, 0.6492], ["O", 0.2242, 0.8173, 0.6027], ["Ge", 0.6601, 0.6785, 0.622], ["Ti", 0.5201, 0.8492, 0.6558], ["O", 0.4173, 0.4647, 0.9637], ["O", 0.8509, 0.6882, 0.9644], ["Ge", 0.6283, 0.9592, 0.7191], ["O", 0.0723, 0.7086, 0.6489], ["O", 0.8767, 0.7879, 0.7016], ["O", 0.7943, 0.8293, 0.9209], ["Ge", 0.181, 0.1702, 0.9494], ["O", 0.845, 0.166, 0.7627], ["Ge", 0.7173, 0.7988, 0.8213], ["Ge", 0.8599, 0.8297, 0.6689], ["Ge", 0.1267, 0.177, 0.628], ["Ge", 0.1043, 0.6287, 0.7089], ["O", 0.7761, 0.6153, 0.6033], ["O", 0.3882, 0.1248, 0.8142], ["O", 0.3034, 0.6397, 0.9648], ["O", 0.9349, 0.1318, 0.9242], ["O", 0.5025, 0.521, 0.606], ["O", 0.5243, 0.3439, 0.9122], ["Ge", 0.8202, 0.4028, 0.6824], ["Ge", 0.9955, 0.294, 0.9419], ["O", 0.3431, 0.8789, 0.8171], ["O", 0.8352, 0.1784, 0.8704], ["O", 0.1292, 0.9009, 0.7821], ["O", 0.7916, 0.0721, 0.7043], ["O", 0.6147, 0.6286, 0.8331], ["O", 0.7789, 0.9268, 0.6611], ["Ge", 0.4758, 0.5007, 0.7379], ["O", 0.988, 0.5576, 0.6019], ["O", 0.5756, 0.0524, 0.7405], ["O", 0.1132, 0.5844, 0.7426], ["O", 0.4893, 0.3506, 0.737], ["O", 0.6184, 0.2882, 0.9615], ["O", 0.5165, 0.8621, 0.6922], ["O", 0.0647, 0.1419, 0.8559], ["O", 0.6179, 0.8352, 0.7425], ["Ge", 0.3556, 0.52, 0.624], ["O", 0.9296, 0.5547, 0.6995], ["O", 0.9263, 0.2108, 0.8174], ["O", 0.6234, 0.9489, 0.9033], ["O", 0.6773, 0.3199, 0.7041], ["O", 0.1217, 0.3848, 0.7785], ["O", 0.812, 0.1857, 0.6075], ["O", 0.0218, 0.9102, 0.8892], ["Ge", 0.5267, 0.7391, 0.7713], ["O", 0.017, 0.1962, 0.6543], ["Ge", 0.5622, 0.2278, 0.9295], ["Ge", 0.2193, 0.5248, 0.7566], ["Ge", 0.1255, 0.0285, 0.8644], ["O", 0.1371, 0.2917, 0.9651], ["O", 0.6037, 0.6206, 0.7152], ["Ge", 0.9, 0.1112, 0.8464], ["O", 0.2098, 0.3388, 0.6068], ["O", 0.2923, 0.4425, 0.6552], ["O", 0.3001, 0.1396, 0.9651], ["O", 0.7121, 0.9177, 0.9643], ["O", 0.5153, 0.6833, 0.6408], ["O", 0.0107, 0.0479, 0.6067], ["O", 0.152, 0.8181, 0.9598], ["O", 0.1028, 0.5018, 0.6381], ["Ge", 0.6638, 0.3864, 0.7359], ["Ge", 0.1833, 0.683, 0.6258], ["O", 0.5412, 0.588, 0.7692], ["Ge", 0.8716, 0.759, 0.9004], ["Ge", 0.3631, 0.1247, 0.6361], ["O", 0.6178, 0.838, 0.7991], ["O", 0.3366, 0.7943, 0.9111], ["O", 0.9889, 0.5258, 0.9624]]}, "definitions": "The barrier for holes is the channel's valence edge less the insulator's, and that for electrons is the insulator's conduction edge less the channel's. By our own rule, the glass's valence edge passes over one filled level for every 20 anions, which in oxides usually puts it 0.2 to 0.7 eV under the highest, and with nitrogen can put it further. Its conduction edge passes over up to as many empty levels that are spread over fewer than ten atoms.", "run_times": ["r²SCAN and HSE06 on the channel's crystal (4 atoms): 11 s on 16 vCPUs (Intel Xeon).", "melt, quench and vibrations of the glass with PET-MAD, 6 runs (114 atoms): 1,868 to 2,656 s each on 4 vCPUs (AMD EPYC).", "r²SCAN relaxation of the glass in the DFT code, 6 runs (114 atoms): 169 to 753 s each on 16 vCPUs (AMD EPYC).", "levels of the glass in the DFT code, once with HSE06 and twice with dielectric-dependent PBE0, 6 runs (114 atoms): 479 to 889 s each on 16 vCPUs (AMD EPYC, Intel Xeon).", "melt and quench of the insulator on the channel with PET-MAD, 10 runs (297 atoms): 1,477 to 2,545 s each on 16 vCPUs (AMD EPYC).", "r²SCAN relaxation of the stack in the DFT code, 10 runs (387 atoms): 447 to 1,487 s each on 16 vCPUs (Intel Xeon)."]}